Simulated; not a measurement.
{"formula": "Cu2GeS3", "space_group": "Cc", "property": "relaxed structure and ground state", "method": {"name": "r²SCAN+D4", "program": "dft", "in_general": "The crystal is relaxed with density functional theory in a plane-wave PAW code, using r²SCAN+D4, with spin. That is r²SCAN, a meta-GGA functional, with the D4 correction for dispersion forces. DFT starts from a learned potential's guess (PET-MAD or PET-OMat) where that lies near the starting structure, and from the starting structure too where the guess goes far. A few collinear magnetic orders are tried wherever a moment survives, and the relaxation keeps the starting symmetry unless such an order lowers it. All this is at 0 K, for perfectly ordered crystals, without zero-point energy, spin–orbit coupling or a Hubbard U. D4 adds an attraction between pairs of atoms, whose strength goes by their elements, their numbers of neighbours and their estimated charges, and a term for triples. For many elements the pairs' strength can change abruptly with the number of neighbours, which put steps of up to 40 meV per atom in the energies of their measured crystals as we scaled the cells. Such steps turned up with Be, Na, Mg, K, Ca, Cr, Mn, Fe, Co, Ni, Rb, Sr, Tc, Ru, Pd, In, Sn, Cs, Ba, Eu, Re, Os, Tl and Pb, though seldom with some of them. Smaller ones, of up to about 7 meV per atom, also turned up with some of the other elements, most often Mo and W."}, "structure": {"cell": {"a": 6.394, "b": 11.167, "c": 6.413, "beta": 109.02}, "sites": [["Cu", "4a", 0, 0.0848, 0], ["Cu", "4a", 0.0037, 0.2525, 0.4996], ["Ge", "4a", 0.0198, 0.4125, 0.0189], ["S", "4a", 0.379, 0.0824, 0.1331], ["S", "4a", 0.3802, 0.2474, 0.6261], ["S", "4a", 0.3843, 0.4155, 0.1243]], "relaxed_in": "r²SCAN+D4", "starting_structure": "a calculated one from the Materials Project", "before_relaxation": {"space_group": "Cc", "cell": {"a": 6.418, "b": 11.203, "c": 6.44, "beta": 109.07}, "sites": [["Cu", "4a", 0, 0.085, 0], ["Cu", "4a", 0.0053, 0.2519, 0.5002], ["Ge", "4a", 0.0206, 0.4126, 0.0192], ["S", "4a", 0.3801, 0.0823, 0.1335], ["S", "4a", 0.3818, 0.2471, 0.6272], ["S", "4a", 0.3846, 0.4156, 0.1247]]}}, "values": {"volume_Å3_per_atom": 18.04, "density_g_per_cm3": 4.54, "formation_energy_eV_per_atom": -0.414, "band_gap_eV": 0.48, "least_direct_gap_eV": 0.48, "magnetic_order": "none"}, "notes_on_the_results": {"notes": ["Relaxed Cu₂GeS₃: space group Cc, 12 atoms in the primitive cell, 18.04 Å³ per atom, 4.54 g/cm³", "Neighbours: Cu1 has 4 S (2 at 2.27, 1 at 2.28 and 1 at 2.29 Å) [CuS₄ tetrahedron]. Cu2 has 4 S (1 at 2.26, 1 at 2.27 and 2 at 2.28 Å) [CuS₄ tetrahedron]. Ge has 4 S at 2.20 to 2.34 Å [GeS₄ tetrahedron, angles 105 to 114°]. S1 has 2 Cu at 2.28 and 2.29 Å and 2 Ge at 2.32 and 2.34 Å. S2 has 1 Ge at 2.20 Å and 3 Cu (1 at 2.26, 1 at 2.27 and 1 at 2.28 Å). S3 has 1 Ge at 2.21 Å and 3 Cu (2 at 2.27 and 1 at 2.28 Å). The shortest Cu–Ge distance is 3.57 Å, Cu–Cu 3.66 Å and Ge–Ge 3.76 Å.", "Formation energy: −0.414 eV per atom, from fcc Cu (space group Fm-3m), Ge (space group Fd-3m) and orthorhombic S₈ (space group Fddd).", "Magnetism: no moments survive from a start with parallel spins.", "Band gap (r²SCAN+D4): 0.48 eV, direct, at Γ."]}, "run_times": {"this_calculation": ["r²SCAN+D4 single point, 3 runs (12 atoms): from 16 s (36 k-points, spin-polarised) to 45 s (192 k-points) on 4 vCPUs (AMD EPYC), summing to 92 s.", "r²SCAN+D4 relaxation (12 atoms, 100 k-points, 5 steps): 8 s on 16 vCPUs (AMD EPYC).", "r²SCAN+D4 single point with band energies (12 atoms, 5×5×5 k-mesh, bands at 193 k-points): 14 s on 16 vCPUs (AMD EPYC).", "r²SCAN+D4 single point with band energies (12 atoms, 5×5×5 k-mesh, bands at 20 k-points): 17 s on 4 vCPUs (AMD EPYC).", "Together these used 13 vCPU-minutes."]}}